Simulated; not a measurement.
{"formula": "Cs3CuF7", "space_group": "P4/mbm", "property": "electric field gradients and quadrupole couplings", "method": {"name": "r²SCAN", "program": "dft", "known_error": "In our tests on 74 crystals, none a known magnet or with a U, 83 quadrupole couplings lay typically 10% from the measured ones, but small ones can be far off, and in four salts with nearly degenerate d orbitals Fe's Mössbauer splittings were mostly 1.6 to 3 times too large."}, "notes": ["The gradients are for atoms at rest. Vzz is the tensor's principal value of largest size. A coupling is the size of eQVzz/h, for the isotope's tabulated quadrupole moment Q (Stone, IAEA, INDC(NDS)-0833, 2021). A site's number counts its element's sites in the structure's order.", "The remaining notes are on the crystal's structure and ground state.", "Without a U, r²SCAN can turn an insulating oxide or halide with moments into a metal.", "r²SCAN can give a metal moments that are too large, or that the real one lacks, and can choose the wrong order."], "caution": "The crystal's structure or ground state is in some doubt; see the notes after the results.", "structure": {"cell": {"a": 8.226, "c": 6.308}, "sites": [["Cs", "2a", 0, 0, 0], ["Cs", "4h", 0.1863, 0.6863, 0.5], ["Cu", "2d", 0, 0.5, 0], ["F", "2b", 0, 0, 0.5], ["F", "4g", 0.1523, 0.6523, 0], ["F", "8k", 0.3869, 0.8869, 0.2101]], "relaxed_in": "r²SCAN", "starting_structure": "a calculated one from the Alexandria database"}, "values": {"sites": {"Cs1": {"Vzz_1e21_V_per_m2": 0.77, "asymmetry": 0.19, "isotope": "133Cs", "quadrupole_coupling_size_MHz": 0.064, "highest_NQR_line_MHz": 0.014}, "Cs2": {"Vzz_1e21_V_per_m2": 2.24, "asymmetry": 0.31, "isotope": "133Cs", "quadrupole_coupling_size_MHz": 0.186, "highest_NQR_line_MHz": 0.039}, "Cu": {"Vzz_1e21_V_per_m2": 11.1, "asymmetry": 0.01, "Vzz_axis": "at right angles to c (towards a neighbouring F)", "isotope": "63Cu", "quadrupole_coupling_size_MHz": 59.1, "highest_NQR_line_MHz": 29.5}, "F1": {"Vzz_1e21_V_per_m2": 6.57, "asymmetry": 0.12}, "F2": {"Vzz_1e21_V_per_m2": 24.5, "asymmetry": 0.0}, "F3": {"Vzz_1e21_V_per_m2": 18.0, "asymmetry": 0.02}}}, "ground_state": {"method": "r²SCAN", "program": "dft", "energy_above_hull_meV_per_atom": 2, "magnetic_order": "ferrimagnetic", "kind_of_order_is_decided_in_this_method": false}, "notes_on_the_results": {"notes": ["Among the atoms of Cu, Vzz lies along 2 different directions.", "By Löwdin's projections, Cu's d orbitals hold 8.74 electrons, and dxy + dx²−y² − (dxz + dyz)/2 − dz² is +0.26, with z along the axis of Vzz. These counts move charge from anions to cations, so they compare only between sites with like neighbours, and to about 0.03 electron. A positive imbalance makes Vzz more positive, but uneven p orbitals, which aren't counted, often outweigh it.", "At Cs1, Cs2, F1, F2 and F3, a coarser mesh of k-points may change the gradient by up to a quarter, or by 0.04 × 10²¹ V/m² where it is small.", "The gradients are those of the magnetic state, whose order, uneven filling of the orbitals or slight distortion can give a site a gradient or an asymmetry that the structure's symmetry forbids. Where it makes a site's atoms differ, the largest is given. Vzz runs from −1.97 to +2.24 at Cs2. An NQR line leaves out the hyperfine field of that order, which would split it.", "The remaining notes are on the crystal's structure and ground state.", "The magnetic order is undecided, since the lowest states are too close to rank with confidence.", "In its magnetic order, a distortion strains the crystal by up to 0.4%, which is averaged out in the structure that is given.", "The ground state's Fermi level lies less than 0.1 eV below a gap of about 0.8 eV, with 2 holes between them for every 22 atoms."]}, "run_times": {"this_property": ["r²SCAN single point with electric field gradients, 2 runs (22 atoms, spin-polarised): 73 s (200 k-points) and 87 s (448 k-points) on 16 vCPUs.", "r²SCAN single point (22 atoms, 200 k-points, spin-polarised): 44 s on 16 vCPUs (AMD EPYC).", "Together these used 54 vCPU-minutes."]}}